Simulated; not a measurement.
{"series": "Ions by the loss of acac from M(acac)(C2H4), in the gas", "what_changes": "the central atom, M", "about": "These values are gathered from the members' own records, and the series may have further members that aren't given here. A pair of members is compared in the methods that have both. The methods disagree on it if two put it in opposite orders, each by more than any stated margin, and it's otherwise too close to tell if one is within that margin. Signs are counted likewise. A percentage is null where the mean size is within the margin. Agreement between methods doesn't show that they're right.", "quantities": [{"quantity": "the threshold at 0 K of dissociative attachment, with the electron on what is lost, in eV", "methods_and_checks": ["A threshold is the least energy that an electron has to bring for the parts at rest, with no barrier or resonance calculated, and a negative one means that the step gives out energy. Single points in PySCF, in a triple-zeta basis with diffuse functions (quadruple zeta for CCSD(T)), on ωB97X-D3(BJ) structures, with a shared spin–orbit shift and, unless the value is vertical, zero-point energy. A member may never have been made. Each ion has the lowest form that any start reached. Other isomers weren't searched for, and may lie lower. Thresholds of attachment aren't checked against measurements."], "members": [{"member": "e⁻ + Co(acac)(C2H4) → Co(C2H4) + acac⁻", "note": "The methods disagree on the spin of Co(C2H4): the quartet is lower in PBE0-D3(BJ) and B2GP-PLYP-D3(BJ), by up to 0.09 eV. The relaxed Co(C2H4) is taken as the doublet in every method. In the reference determinant of B2GP-PLYP-D3(BJ), Co(acac)(C2H4) is a mixture of spins (⟨S²⟩ is 2.52, against 2.00 for a pure triplet), which makes B2GP-PLYP-D3(BJ) less sure. Its own record has more doubts.", "ωB97M-V": 1.97, "PBE0-D3(BJ)": 1.98, "r²SCAN-D4": 2.06, "B2GP-PLYP-D3(BJ)": 2.11}, {"member": "e⁻ + Rh(acac)(C2H4) → Rh(C2H4) + acac⁻", "ωB97M-V": 0.66, "PBE0-D3(BJ)": 0.68, "r²SCAN-D4": 0.92, "B2GP-PLYP-D3(BJ)": 0.73}, {"member": "e⁻ + Ir(acac)(C2H4) → Ir(C2H4) + acac⁻", "ωB97M-V": 0.95, "PBE0-D3(BJ)": 1.0, "r²SCAN-D4": 1.12, "B2GP-PLYP-D3(BJ)": 0.98}, {"member": "e⁻ + Cu(acac)(C2H4) → Cu(C2H4) + acac⁻", "ωB97M-V": 1.97, "PBE0-D3(BJ)": 1.96, "r²SCAN-D4": 2.33, "B2GP-PLYP-D3(BJ)": 2.21}], "agreement": {"margin": 0.05, "all methods": {"on_each_member's_sign": {"agree": 4, "disagree": 0}, "on_each_pair's_order": {"agree": 5, "disagree": 0, "too_close_to_tell": 1}}, "PBE0-D3(BJ) against ωB97M-V": {"on_each_member's_sign": {"agree": 4, "disagree": 0}, "on_each_pair's_order": {"agree": 5, "disagree": 0, "too_close_to_tell": 1}, "mean_difference": 0.0175, "mean_absolute_difference_as_percent_of_the_mean_size": 1.6, "mean_absolute_difference_in_changes_between_members_as_percent_of_their_mean_size": 3.8}, "r²SCAN-D4 against ωB97M-V": {"on_each_member's_sign": {"agree": 4, "disagree": 0}, "on_each_pair's_order": {"agree": 5, "disagree": 0, "too_close_to_tell": 1}, "mean_difference": 0.22, "mean_absolute_difference_as_percent_of_the_mean_size": 15.9, "mean_absolute_difference_in_changes_between_members_as_percent_of_their_mean_size": 18.2}, "B2GP-PLYP-D3(BJ) against ωB97M-V": {"on_each_member's_sign": {"agree": 4, "disagree": 0}, "on_each_pair's_order": {"agree": 5, "disagree": 0, "too_close_to_tell": 1}, "mean_difference": 0.12, "mean_absolute_difference_as_percent_of_the_mean_size": 8.6, "mean_absolute_difference_in_changes_between_members_as_percent_of_their_mean_size": 14.1}}}, {"quantity": "the threshold at 0 K of dissociative ionisation, in eV", "methods_and_checks": ["A threshold is the least energy that an electron has to bring for the parts at rest, with no barrier or resonance calculated, and a negative one means that the step gives out energy. Single points in PySCF, in a triple-zeta basis with diffuse functions (quadruple zeta for CCSD(T)), on ωB97X-D3(BJ) structures, with a shared spin–orbit shift and, unless the value is vertical, zero-point energy. A member may never have been made. Each ion has the lowest form that any start reached. Other isomers weren't searched for, and may lie lower. The check that follows covers only the members that are marked as within it. On 16 measured thresholds of dissociative ionisation (of halomethanes, three hydrides and three carbonyls), ωB97M-V is off by a mean of 0.25 eV (2.1%), which passes the limit of 3% that was set beforehand, as do its trends."], "members": [{"member": "e⁻ + Co(acac)(C2H4) → Co(C2H4)⁺ + acac + 2 e⁻", "note": "In the reference determinant of B2GP-PLYP-D3(BJ), Co(acac)(C2H4) is a mixture of spins (⟨S²⟩ is 2.52, against 2.00 for a pure triplet), which makes B2GP-PLYP-D3(BJ) less sure.", "ωB97M-V": 10.67, "PBE0-D3(BJ)": 10.76, "r²SCAN-D4": 11.18, "B2GP-PLYP-D3(BJ)": 10.32}, {"member": "e⁻ + Rh(acac)(C2H4) → Rh(C2H4)⁺ + acac + 2 e⁻", "ωB97M-V": 10.39, "PBE0-D3(BJ)": 10.46, "r²SCAN-D4": 10.79, "B2GP-PLYP-D3(BJ)": 10.74}, {"member": "e⁻ + Ir(acac)(C2H4) → Ir(C2H4)⁺ + acac + 2 e⁻", "ωB97M-V": 11.11, "PBE0-D3(BJ)": 11.17, "r²SCAN-D4": 11.38, "B2GP-PLYP-D3(BJ)": 11.44}, {"member": "e⁻ + Cu(acac)(C2H4) → Cu(C2H4)⁺ + acac + 2 e⁻", "ωB97M-V": 10.49, "PBE0-D3(BJ)": 10.59, "r²SCAN-D4": 11.11, "B2GP-PLYP-D3(BJ)": 10.89}], "agreement": {"margin": 0.05, "all methods": {"on_each_member's_sign": {"agree": 4, "disagree": 0}, "on_each_pair's_order": {"agree": 4, "disagree": 2}}, "PBE0-D3(BJ) against ωB97M-V": {"on_each_member's_sign": {"agree": 4, "disagree": 0}, "on_each_pair's_order": {"agree": 6, "disagree": 0}, "mean_difference": 0.08, "mean_absolute_difference_as_percent_of_the_mean_size": 0.8, "mean_absolute_difference_in_changes_between_members_as_percent_of_their_mean_size": 6.0}, "r²SCAN-D4 against ωB97M-V": {"on_each_member's_sign": {"agree": 4, "disagree": 0}, "on_each_pair's_order": {"agree": 6, "disagree": 0}, "mean_difference": 0.45, "mean_absolute_difference_as_percent_of_the_mean_size": 4.2, "mean_absolute_difference_in_changes_between_members_as_percent_of_their_mean_size": 49.6}, "B2GP-PLYP-D3(BJ) against ωB97M-V": {"on_each_member's_sign": {"agree": 4, "disagree": 0}, "on_each_pair's_order": {"agree": 4, "disagree": 2}, "mean_difference": 0.183, "mean_absolute_difference_as_percent_of_the_mean_size": 3.4, "mean_absolute_difference_in_changes_between_members_as_percent_of_their_mean_size": 97.0}}}, {"quantity": "the threshold at 0 K of dissociative attachment, with the electron on what remains, in eV", "methods_and_checks": ["A threshold is the least energy that an electron has to bring for the parts at rest, with no barrier or resonance calculated, and a negative one means that the step gives out energy. Single points in PySCF, in a triple-zeta basis with diffuse functions (quadruple zeta for CCSD(T)), on ωB97X-D3(BJ) structures, with a shared spin–orbit shift and, unless the value is vertical, zero-point energy. A member may never have been made. Each ion has the lowest form that any start reached. Other isomers weren't searched for, and may lie lower. Thresholds of attachment aren't checked against measurements."], "members": [{"member": "e⁻ + Co(acac)(C2H4) → Co(C2H4)⁻ + acac", "note": "The methods disagree on the spin of Co(C2H4)⁻: the singlet is lower in B2GP-PLYP-D3(BJ), by up to 0.16 eV. The relaxed Co(C2H4)⁻ is taken as the triplet in every method. In the reference determinant of B2GP-PLYP-D3(BJ), Co(acac)(C2H4) is a mixture of spins (⟨S²⟩ is 2.52, against 2.00 for a pure triplet), which makes B2GP-PLYP-D3(BJ) less sure. Its own record has more doubts.", "ωB97M-V": 4.3, "PBE0-D3(BJ)": 4.22, "r²SCAN-D4": 4.26, "B2GP-PLYP-D3(BJ)": 4.49}, {"member": "e⁻ + Rh(acac)(C2H4) → Rh(C2H4)⁻ + acac", "note": "In ωB97M-V, Rh(C2H4)⁻ is a mixture of spins (⟨S²⟩ is 0.53, against 0.00 for a pure singlet), and no energy is corrected for that.", "ωB97M-V": 3.07, "PBE0-D3(BJ)": 2.9, "r²SCAN-D4": 2.97, "B2GP-PLYP-D3(BJ)": 3.26}, {"member": "e⁻ + Ir(acac)(C2H4) → Ir(C2H4)⁻ + acac", "note": "The triplet of Ir(C2H4)⁻ lies too close to its singlet to be sure of its spin. In ωB97M-V, Ir(C2H4)⁻ is a mixture of spins (⟨S²⟩ is 0.20, against 0.00 for a pure singlet), and no energy is corrected for that.", "ωB97M-V": 3.18, "PBE0-D3(BJ)": 3.05, "r²SCAN-D4": 3.06, "B2GP-PLYP-D3(BJ)": 3.34}, {"member": "e⁻ + Cu(acac)(C2H4) → Cu(C2H4)⁻ (as loosely held pieces) + acac", "note": "Cu(C2H4)⁻ has 2 stretched or broken Cu–C bonds (4.22, 4.99 Å). Without the long bonds, its pieces are Cu (Hirshfeld charge -0.89) and C2H4 (Hirshfeld charge -0.11). So this value isn't comparable with an intact ion's.", "ωB97M-V": 3.7, "PBE0-D3(BJ)": 3.68, "r²SCAN-D4": 4.13, "B2GP-PLYP-D3(BJ)": 4.06}], "agreement": {"margin": 0.05, "all methods": {"on_each_member's_sign": {"agree": 4, "disagree": 0}, "on_each_pair's_order": {"agree": 6, "disagree": 0}}, "PBE0-D3(BJ) against ωB97M-V": {"on_each_member's_sign": {"agree": 4, "disagree": 0}, "on_each_pair's_order": {"agree": 6, "disagree": 0}, "mean_difference": -0.1, "mean_absolute_difference_as_percent_of_the_mean_size": 2.8, "mean_absolute_difference_in_changes_between_members_as_percent_of_their_mean_size": 11.9}, "r²SCAN-D4 against ωB97M-V": {"on_each_member's_sign": {"agree": 4, "disagree": 0}, "on_each_pair's_order": {"agree": 6, "disagree": 0}, "mean_difference": 0.0425, "mean_absolute_difference_as_percent_of_the_mean_size": 4.8, "mean_absolute_difference_in_changes_between_members_as_percent_of_their_mean_size": 40.6}, "B2GP-PLYP-D3(BJ) against ωB97M-V": {"on_each_member's_sign": {"agree": 4, "disagree": 0}, "on_each_pair's_order": {"agree": 6, "disagree": 0}, "mean_difference": 0.225, "mean_absolute_difference_as_percent_of_the_mean_size": 6.3, "mean_absolute_difference_in_changes_between_members_as_percent_of_their_mean_size": 14.3}}}]}